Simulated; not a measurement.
{"formula": "Au3Sb", "space_group": "Pnma", "property": "orbital make-up of the electronic states", "method": {"name": "r²SCAN, with Löwdin's projections of the states", "program": "our DFT code", "known_error": "In our tests on 61 crystals, our DFT code and VASP agreed within 0.05 eV on a centre and 1 point on a share nine times in ten, but another choice of orbitals often changes a share by 10 to 60% of itself, and typically moves a centre by 0.1 eV, or by 0.3 for an early metal's d and 0.7 for a metal's p."}, "notes": ["Our DFT code projects the states on free atoms' orbitals, made orthogonal by Löwdin's method, and our own script averages over energy, so counts and shares are approximate.", "A shell's centre is the mean energy of the middle 80% of its filled states, over all its element's atoms, and its marks are the means around their 10% and 90% points. Its count includes its share of the bonds, so a formally empty shell has one too.", "Energies are from the Fermi level, and states are counted down to −12 eV, or −17 for Sb 5s and Sb 5p. A shell may have gaps between its marks, so its centre is a mean and needn't be a level. Weight in a distant band can pull a mark far out, and the centre too.", "Densities of states are of both spins, and are converged to about 5%, except beside narrow peaks and in dips. Those at the Fermi level are averaged over about 0.1 eV, so beside a steep edge they take in its tail.", "The rest of the states lies in shells that aren't named, such as most elements' outer s, or in no orbital, as between the atoms. Most metals' empty p shells aren't projected on, so their neighbours' counts and shares take in part of that weight.", "These states are calculated without spin–orbit coupling, which would split Au 5d and Sb 5p."], "caution": "The crystal's structure or ground state is in some doubt; see the notes after the results.", "values": {"filled_shells": {"Au 5d": {"electrons_per_atom": 9.7, "centre_eV": -4.57, "lower_mark_eV": -6.3, "upper_mark_eV": -2.8}, "Sb 5s": {"electrons_per_atom": 1.9, "centre_eV": -9.47, "lower_mark_eV": -11.4, "upper_mark_eV": -2.5}, "Sb 5p": {"electrons_per_atom": 3.4, "centre_eV": -3.9, "lower_mark_eV": -7.0, "upper_mark_eV": -0.6}}, "states_at_the_fermi_level_per_eV_per_atom": 0.31, "mean_states_per_eV_per_atom_in_ranges_from_the_fermi_level": {"−1.5 to 0 eV": 0.35, "−0.3 to 0 eV": 0.32, "0 to 0.3 eV": 0.33, "0 to 1.5 eV": 0.35}, "shares_at_the_fermi_level_percent": {"Sb 5p": 42, "Au 5d": 22, "Sb 5s": 3, "the rest": 33}, "states_at_the_fermi_level_per_eV_per_atom_of_its_element": {"Au 5d": 0.09, "Sb 5s": 0.042, "Sb 5p": 0.52}}, "structure": {"cell": {"a": 6.38, "b": 6.846, "c": 7.603}, "sites": [["Au", "4c", 0.1015, 0.25, 0.209], ["Au", "8d", 0.1932, 0.0357, 0.9023], ["Sb", "4c", 0.0753, 0.25, 0.59]], "relaxed_in": "r²SCAN", "starting_structure": "a calculated one from the Alexandria database"}, "ground_state": {"method": "r²SCAN", "program": "our DFT code", "energy_above_hull_meV_per_atom": 69, "magnetic_order": "none"}, "notes_on_the_results": {"notes": ["Within 1.5 eV of the Fermi level the density of states, per eV and atom and averaged over about 0.1 eV, is highest (0.41) at +0.65 eV. Within 1.5 eV of the Fermi level it is lowest (0.30) at +1.40 eV.", "The remaining notes are on the crystal's structure and ground state.", "Learned potentials relaxed some other structures of this formula and put them higher, and DFT didn't calculate them, so one may still be lower."]}, "run_times": {"this_property": ["Our DFT code, r²SCAN single point with density of states (16 atoms, 150 k-points, 990-point k-mesh for the density of states): 69 s on 16 vCPUs (Intel Xeon)."]}}